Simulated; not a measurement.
{"formula": "CuInO2", "space_group": "R-3m", "property": "cell", "units": {"volume": "Å³ per atom", "a": "Å", "c": "Å"}, "notes": ["The measured volume is a single paper's, mostly at room temperature, and other papers' can differ from it by 1 or 2%.", "A calculated cell leaves out zero-point and thermal expansion, unless its method names them.", "The starting structure is a measured one from the Crystallography Open Database, with 4 atoms in the primitive cell.", "A method without structure_from relaxed the crystal itself. Its time sums all of its runs on this crystal, with any search of magnetic orders. A method with structure_from starts from that ground state, whose runs its time leaves out, and so does one with relaxed_again_from, which then relaxes the crystal by its own method. Runs on elements and free atoms, which many crystals share, are mostly left out too. Machines differ, so like runs' times can differ severalfold. K-points are counted before symmetry."], "calculated": {"the local density approximation": [{"method": "LDA", "program": "our DFT code", "values": {"volume": 13.2, "a": 3.272, "c": 17.075}, "vCPU_hours": 0.041, "longest_run": "Our DFT code, LDA relaxation (4 atoms, 432 k-points, 5 steps): 9 s on 4 vCPUs (Intel Xeon)"}], "GGAs": [{"method": "AM05", "program": "VASP 6.6.1", "values": {"volume": 13.7, "a": 3.314, "c": 17.286}}, {"method": "BLYP", "program": "our DFT code", "values": {"volume": 14.76, "a": 3.409, "c": 17.603}, "vCPU_hours": 0.057, "longest_run": "Our DFT code, BLYP relaxation (4 atoms, 432 k-points, 8 steps): 21 s on 4 vCPUs (Intel Xeon)"}, {"method": "PBE", "program": "our DFT code", "values": {"volume": 14.22, "a": 3.359, "c": 17.469}, "vCPU_hours": 0.046, "longest_run": "Our DFT code, PBE relaxation (4 atoms, 432 k-points, 6 steps): 12 s on 4 vCPUs (Intel Xeon)"}, {"method": "PBEsol", "program": "our DFT code", "values": {"volume": 13.63, "a": 3.308, "c": 17.26}, "vCPU_hours": 0.051, "longest_run": "Our DFT code, PBEsol relaxation (4 atoms, 432 k-points, 5 steps): 15 s on 4 vCPUs (Intel Xeon)"}, {"method": "revPBE", "program": "our DFT code", "values": {"volume": 14.55, "a": 3.385, "c": 17.591}, "vCPU_hours": 0.047, "longest_run": "Our DFT code, revPBE relaxation (4 atoms, 432 k-points, 8 steps): 16 s on 4 vCPUs (Intel Xeon)"}, {"method": "RPBE", "program": "our DFT code", "values": {"volume": 14.67, "a": 3.395, "c": 17.639}, "vCPU_hours": 0.053, "longest_run": "Our DFT code, RPBE relaxation (4 atoms, 432 k-points, 8 steps): 15 s on 4 vCPUs (Intel Xeon)"}], "GGAs with dispersion forces": [{"method": "BEEF-vdW", "program": "VASP 6.6.1", "values": {"volume": 14.44, "a": 3.371, "c": 17.608}}, {"method": "optB86b-vdW", "program": "VASP 6.6.1", "values": {"volume": 13.89, "a": 3.322, "c": 17.441}}, {"method": "optB88-vdW", "program": "VASP 6.6.1", "values": {"volume": 14.06, "a": 3.337, "c": 17.488}}, {"method": "PBE+D3", "program": "our DFT code", "values": {"volume": 13.9, "a": 3.323, "c": 17.437}, "vCPU_hours": 0.046, "longest_run": "Our DFT code, PBE+D3 relaxation (4 atoms, 432 k-points, 5 steps): 13 s on 4 vCPUs (Intel Xeon)"}, {"method": "rev-vdW-DF2", "program": "VASP 6.6.1", "values": {"volume": 13.95, "a": 3.329, "c": 17.442}}, {"method": "revPBE+D3", "program": "our DFT code", "values": {"volume": 13.88, "a": 3.312, "c": 17.537}, "vCPU_hours": 0.042, "longest_run": "Our DFT code, revPBE+D3 relaxation (4 atoms, 432 k-points, 5 steps): 7 s on 4 vCPUs (Intel Xeon)"}, {"method": "rVV10", "program": "VASP 6.6.1", "values": {"volume": 14.36, "a": 3.366, "c": 17.561}}, {"method": "vdW-DF-cx", "program": "VASP 6.6.1", "values": {"volume": 13.73, "a": 3.308, "c": 17.393}}, {"method": "vdW-DF2", "program": "VASP 6.6.1", "values": {"volume": 15.07, "a": 3.427, "c": 17.783}}, {"method": "vdW-DF3-opt2", "program": "VASP 6.6.1", "values": {"volume": 13.88, "a": 3.323, "c": 17.415}}], "meta-GGAs": [{"method": "LAK", "program": "VASP 6.6.1", "values": {"volume": 14.19, "a": 3.354, "c": 17.48}}, {"method": "MS2", "program": "VASP 6.6.1", "values": {"volume": 13.67, "a": 3.31, "c": 17.284}}, {"method": "revTPSS", "program": "VASP 6.6.1", "values": {"volume": 13.8, "a": 3.314, "c": 17.41}}, {"method": "r²SCAN", "program": "our DFT code", "values": {"volume": 13.67, "a": 3.307, "c": 17.317}, "vCPU_hours": 0.11, "longest_run": "Our DFT code, r²SCAN relaxation (4 atoms, 432 k-points, 5 steps): 41 s on 4 vCPUs (Intel Xeon)"}, {"method": "r²SCAN+D3", "program": "our DFT code", "values": {"volume": 13.53, "a": 3.292, "c": 17.301}, "vCPU_hours": 0.06, "longest_run": "Our DFT code, r²SCAN+D3 relaxation (4 atoms, 432 k-points, 5 steps): 15 s on 4 vCPUs (Intel Xeon)"}, {"method": "r²SCAN+D4", "program": "our DFT code", "values": {"volume": 13.56, "a": 3.295, "c": 17.304}, "vCPU_hours": 0.066, "longest_run": "Our DFT code, r²SCAN+D4 single point (4 atoms, 196 k-points, spin-polarised): 16 s on 4 vCPUs (Intel Xeon)"}, {"method": "r²SCAN+rVV10", "program": "our DFT code", "values": {"volume": 13.53, "a": 3.292, "c": 17.303}, "vCPU_hours": 0.083, "longest_run": "Our DFT code, r²SCAN+rVV10 single point (8 atoms, 128 k-points, spin-polarised, light settings): 21 s on 4 vCPUs (AMD EPYC)"}, {"method": "SCAN", "program": "VASP 6.6.1", "values": {"volume": 13.59, "a": 3.303, "c": 17.259}}], "hybrid functionals": [{"method": "B3LYP", "program": "our DFT code", "values": {"volume": 14.16, "a": 3.352, "c": 17.454}, "vCPU_hours": 0.96, "longest_run": "Our DFT code, B3LYP relaxation (4 atoms, 196 k-points, 6 steps): 53 s on 16 vCPUs (AMD EPYC)"}, {"method": "HSE06", "program": "our DFT code", "values": {"volume": 13.71, "a": 3.31, "c": 17.341}, "vCPU_hours": 1.3, "longest_run": "Our DFT code, HSE06 relaxation (4 atoms, 196 k-points, 5 steps): 2.0 min on 16 vCPUs (Intel Xeon)"}, {"method": "HSE06+D3", "program": "our DFT code", "values": {"volume": 13.36, "a": 3.273, "c": 17.288}, "vCPU_hours": 1.0, "longest_run": "Our DFT code, HSE06+D3 single point (4 atoms, 196 k-points, spin-polarised): 74 s on 16 vCPUs (Intel Xeon)"}, {"method": "HSEsol", "program": "our DFT code", "values": {"volume": 13.33, "a": 3.279, "c": 17.178}, "vCPU_hours": 0.99, "longest_run": "Our DFT code, HSEsol relaxation (4 atoms, 196 k-points, 5 steps): 69 s on 16 vCPUs (Intel Xeon)"}, {"method": "PBE0", "program": "our DFT code", "values": {"volume": 13.7, "a": 3.309, "c": 17.334}, "vCPU_hours": 1.1, "longest_run": "Our DFT code, PBE0 relaxation (4 atoms, 196 k-points, 5 steps): 78 s on 16 vCPUs (Intel Xeon)"}, {"method": "r²SCAN0", "program": "our DFT code", "values": {"volume": 13.43, "a": 3.283, "c": 17.264}, "vCPU_hours": 1.1, "longest_run": "Our DFT code, r²SCAN0 single point (4 atoms, 196 k-points, spin-polarised): 84 s on 16 vCPUs (Intel Xeon)"}, {"method": "r²SCANh", "program": "our DFT code", "values": {"volume": 13.56, "a": 3.297, "c": 17.292}, "vCPU_hours": 1.1, "longest_run": "Our DFT code, r²SCANh relaxation (4 atoms, 196 k-points, 4 steps): 69 s on 16 vCPUs (AMD EPYC)"}]}, "without_a_value": [{"methods": ["r²SCAN-L in VASP"], "why": "Our set-up doesn't run it."}, {"methods": ["OFR2 in VASP"], "why": "Our set-up doesn't run it."}]}